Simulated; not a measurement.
{"formula": "Y2Ni3CuGe4", "space_group": "P-4m2", "property": "relaxed structure and formation energy", "method": {"name": "r²SCAN", "program": "dft", "known_error": "On alloys and other crystals with few anions or none in our tests, it missed measured formation enthalpies by 0.05 eV per atom and volumes by 1.5% on average. Its competing phases and elements may have used any of our builds. Put on one zero, their energies agreed within 0.13 meV per atom in nine of ten, but about one magnetic run in fifty ended in another state."}, "notes": ["A learned potential took the relaxation's first steps, and DFT finished it. No distortion of lower symmetry was looked for, except any that an order of spins or orbitals brings, so the crystal may be unstable against one.", "The hull is built from a list of measured and predicted phases of these elements, in the same method. Most of those were relaxed by a learned potential and then loosely by DFT, which in a few left the potential's cell as it was.", "In our tests the cohesive energies of 22 transition metals missed by 0.4 eV per atom on average, and a compound carries its elements' errors in proportion.", "The states at the Fermi level are averaged over about 0.1 eV.", "A label such as Ni1 counts that element's sites, in the structure's order.", "The formation energy is relative to hcp Y (ferromagnetic in r²SCAN, unlike the real metal; the moments lower that metal by about 40 meV per Y atom), ferromagnetic fcc Ni, fcc Cu and diamond Ge.", "Our list of phases has no other structure of this formula, so none was compared."], "values": {"formation_energy_eV_per_atom": -0.676, "energy_above_hull_meV_per_atom": 0, "cohesive_energy_eV_per_atom": 4.84, "band_gap_eV": 0.0, "states_at_fermi_level_per_eV_per_atom": 0.38, "unenhanced_sommerfeld_coefficient_mJ_per_K2_per_mol_of_atoms": 0.9, "density_g_per_cm3": 7.37, "volume_Å3_per_atom": 15.95, "magnetic_order": "none", "dimensions_of_bonding": 3, "is_polar": false, "nearest_neighbours_Å": {"Ni–Ge": 2.34, "Cu–Ge": 2.41, "Y–Ge": 3.08}, "neighbours": {"Y": "8 Ge (4 at 3.08 and 4 at 3.16 Å), 6 Ni (4 at 3.12 and 2 at 3.15 Å) and 2 Cu at 3.15 Å [1 more Ge at 3.72 Å]", "Ni1": "4 Ge at 2.41 Å, 4 Cu at 2.87 Å and 4 Y at 3.15 Å", "Ni2": "5 Ge (1 at 2.34 and 4 at 2.35 Å) and 4 Y at 3.12 Å", "Cu": "4 Ge at 2.41 Å, 4 Ni at 2.87 Å and 4 Y at 3.15 Å", "Ge1 and Ge2": "4 Ni at 2.35 Å, 4 Ge at 2.87 Å and 4 Y at 3.16 Å", "Ge3": "3 Ni (1 at 2.34 and 2 at 2.41 Å), 2 Cu at 2.41 Å and 4 Y at 3.08 Å"}, "shortest_distances_of_other_pairs_Å": {"Ni–Ni": 3.73}, "lowest_mixture_of_other_formulas": [{"formula": "YNi2Ge2", "space_group": "I4/mmm", "share_of_atoms": 0.75, "formation_energy_eV_per_atom": -0.717, "structure_is_from": "the Materials Project"}, {"formula": "YCu2Ge2", "space_group": "I4/mmm", "share_of_atoms": 0.25, "formation_energy_eV_per_atom": -0.552, "structure_is_from": "the Materials Project"}], "energy_above_that_mixture_meV_per_atom": 0}, "structure": {"cell": {"a": 4.062, "c": 9.661}, "sites": [["Y", "2g", 0, 0.5, 0.2496], ["Ni", "1a", 0, 0, 0], ["Ni", "2g", 0, 0.5, 0.6231], ["Cu", "1b", 0.5, 0.5, 0], ["Ge", "1c", 0.5, 0.5, 0.5], ["Ge", "1d", 0, 0, 0.5], ["Ge", "2g", 0, 0.5, 0.8649]], "relaxed_in": "r²SCAN", "before_relaxation": {"source": "a calculated one from the Alexandria database", "space_group": "P-4m2", "cell": {"a": 4.096, "c": 9.753}, "sites": [["Y", "2g", 0, 0.5, 0.2494], ["Ni", "1a", 0, 0, 0], ["Ni", "2g", 0, 0.5, 0.6239], ["Cu", "1b", 0.5, 0.5, 0], ["Ge", "1c", 0.5, 0.5, 0.5], ["Ge", "1d", 0, 0, 0.5], ["Ge", "2g", 0, 0.5, 0.864]]}}, "notes_on_the_results": {"notes": ["No lower state came from starting with parallel or opposed spins."]}, "run_times": {"relaxation_and_ground_state": ["The learned potential PET-OMat, first guess at the structure, which DFT may not use (10 atoms): 10 s on 4 vCPUs (AMD EPYC).", "r²SCAN single point, 10 runs: from 10 s (10 atoms, 196 k-points, light settings) to 47 s (20 atoms, 98 k-points, spin-polarised, light settings) on 4 vCPUs (AMD EPYC), summing to 3.6 min.", "r²SCAN single point (20 atoms, 128 k-points, spin-polarised, light settings): 29 s on 16 vCPUs (AMD EPYC).", "r²SCAN relaxation (10 atoms, 256 k-points, 5 steps): 12 s on 16 vCPUs (AMD EPYC).", "r²SCAN single point with band energies (10 atoms, 294 k-points, bands at 148 k-points): 11 s on 16 vCPUs (AMD EPYC).", "Together these used 29 vCPU-minutes."]}}